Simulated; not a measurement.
{"formula": "Sr3Pt2Ga3", "space_group": "Cmcm", "property": "Bader charges", "method": {"name": "r²SCAN, with Bader's analysis of the density", "program": "our DFT code", "known_error": "In our tests on over 100 crystals, our DFT code's and VASP's mean charges of an element differed by 0.01 e in the median, and by about 0.3 e at most, in perchlorates, where our DFT code's match a calculation with all the electrons."}, "notes": ["Sites are numbered by element in the order of the structure's list, and are given only where an element's atoms differ by 0.05 e or more.", "A Bader charge is not an oxidation state: in a salt it's usually smaller, and in an alloy it also counts how the atoms share the space.", "Our own script averages the atoms' charges, and gives any maximum of the density on a bond between two like atoms of a non-metal or metalloid to those atoms.", "Electrons between the atoms, as in an electride, count as an atom's unless the density has a maximum there.", "The values leave out spin–orbit coupling."], "values": {"mean_charges_e": {"Sr": 1.34, "Pt": -1.62, "Ga": -0.26}, "charges_of_unlike_sites_e": {"Ga1": -0.75, "Ga2": -0.02}, "mean_basin_volumes_Å3": {"Sr": 20.4, "Pt": 30.7, "Ga": 25.3}}, "structure": {"cell": {"a": 4.36, "b": 11.452, "c": 15.899}, "sites": [["Sr", "4c", 0, 0.1441, 0.25], ["Sr", "8f", 0, 0.4402, 0.1059], ["Pt", "8f", 0, 0.2725, 0.6088], ["Ga", "4c", 0, 0.844, 0.25], ["Ga", "8f", 0, 0.1676, 0.0381]], "relaxed_in": "r²SCAN", "starting_structure": "a calculated one from the Alexandria database"}, "ground_state": {"method": "r²SCAN", "program": "our DFT code", "energy_above_hull_meV_per_atom": 27, "magnetic_order": "none"}, "run_times": {"this_property": ["Our DFT code, r²SCAN single point with Bader charges (16 atoms, 288 k-points): 19 s on 16 vCPUs (AMD EPYC)."]}}